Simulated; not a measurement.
{"material": "amorphous Al₀.₈Si₀.₂O₁.₆ on SiGe₃", "family": "amorphous insulators on silicon, germanium and other cubic channels", "design": {"channel": "SiGe3", "host": "Al", "guest": "Si", "share": 0.2, "nitrogen": 0}, "what": "one periodic stack of amorphous Al₀.₈Si₀.₂O₁.₆ and SiGe₃(001), with two interfaces", "formula": "Al44Ge64O104Si35", "method": "A stack is periodic, with two abrupt interfaces on SiGe₃(001), and has no native oxide, interlayer, hydrogen or fixed charge. The insulator has just enough extra anions to take the electrons of the faces' cut bonds. The channel is an unstrained, ordered cell of eight atoms, and not a random alloy. The insulator was melted and quenched between the faces by the learned potential PET-MAD, with every mass set to 25 u, under restraints that keep the channel whole, its back bonds free of anions, the anions apart and the film unpolarised. Then r²SCAN relaxed it for up to about eight steps at one k-point, with the channel's inner planes held, and lined up the two sides by the potentials at their atoms. The insulator's edges are medians over 6 cells of the glass alone, which PET-MAD quenched and r²SCAN relaxed. They are from PBE0 with 1/ε∞ of exact exchange, in one snapshot of PET-MAD's zero-point and 300 K vibrations. The channel's edges are HSE06's at r²SCAN's lattice, with the valence edge raised as spin–orbit coupling raises r²SCAN's. The code is our DFT code, but for the channel's lattice and spin–orbit shift and the glass's ε∞, which are VASP's.", "check_against_measurements": {"summary": "This method failed its check, against internal photoemission from one group on 12 channels and photoemission from seven groups on silicon. Between channels, a change in the insulator's conduction edge over the channel's valence edge was 0.68 eV off (root mean square), where 0.5 was allowed and predicting no change gives 0.70. A change of insulator was 0.69 eV off for electrons, against 0.64, and 0.87 for holes, against 0.92. Without silica, both were about twice as far off as predicting no change. Against internal photoemission, the conduction edges of insulators other than silica lay 0.5 eV too low on silicon, on average, and 0.5 eV too high on germanium. Barriers for holes were 0.7 eV too high on average, and Al₂O₃'s and HfO₂'s on silicon 0.9 to 2.3 eV too high. Nine of the alloy channels weren't compared, SiGe among them. The channel's gap, which the barrier for electrons subtracts, is unchecked, as are the density, the permittivity and the bonds.", "properties": {}}, "caveats": ["The potential feels no long-range field, and it sets where the ions near the interface end up, and so the interface's dipole. Melting eight pairs again in r²SCAN moved their mean barriers by up to 0.7 eV, and the standard errors leave that out.", "A stack has a gap if r²SCAN gives it over 0.3 eV at its one k-point. The others are averaged in, and the mean is unsound if they are the majority.", "By our own rule, a cell is partly crystallised if its cations' strongest Bragg peak is over half a perfect crystal's. Glassy ones have 0.15 to 0.4 of it, and some lie between.", "The hybrid's gaps of these glasses can miss those of real films by about 2 eV either way. Silica's is 9.9 eV against a measured 8.9 (Afanas'ev and Stesmans, 2000)."], "this_stack": {"electron_barrier_ev": 2.936, "hole_barrier_ev": 3.782, "r2scan_gap_at_one_k_point_ev": 0.42}, "mean_of_all_stacks": {"electron_barrier_ev": 2.854, "hole_barrier_ev": 3.862, "percent_with_a_gap": 100.0}, "partly_crystallised": false, "strongest_bragg_peak_of_the_cations": 0.196, "mean_atom_of_the_channel_faces": {"bonds_to_insulator_anions": 2.0, "bonds_to_insulator_cations": 0.062, "bonds_along_the_face": 0.0, "share_with_under_four_bonds": 0.062}, "largest_force_left_ev_angstrom": 0.114, "quench_ps": 14.1, "structure_from_learned_potential": {"lattice_angstrom": [[11.229, 0.0, 0.0], [0.0, 11.229, 0.0], [0.0, 0.0, 32.08]], "sites_fractional": [["Ge", 0.011, 0.0007, 0.4231], ["Ge", 0.2072, 0.2148, 0.4407], ["Ge", 0.0307, 0.5218, 0.4398], ["Ge", 0.2311, 0.7429, 0.4358], ["Ge", 0.532, 0.0418, 0.4448], ["Ge", 0.7552, 0.2432, 0.4361], ["Ge", 0.5142, 0.4986, 0.4373], ["Ge", 0.793, 0.7845, 0.4287], ["Ge", 0.3747, 0.1276, 0.3984], ["Ge", 0.3801, 0.6254, 0.3964], ["Ge", 0.8736, 0.1274, 0.3881], ["Ge", 0.8871, 0.6222, 0.3914], ["Si", 0.1306, 0.3749, 0.3955], ["Si", 0.1372, 0.8727, 0.3859], ["Si", 0.6384, 0.3807, 0.3928], ["Si", 0.6282, 0.892, 0.3972], ["Si", 0.2598, 0.0049, 0.3499], ["Si", 0.2533, 0.5002, 0.3524], ["Si", 0.7471, 0.0002, 0.3493], ["Si", 0.7544, 0.5028, 0.3499], ["Ge", 0.0043, 0.2583, 0.3499], ["Ge", 0.0048, 0.7513, 0.3474], ["Ge", 0.5025, 0.2541, 0.3527], ["Ge", 0.5044, 0.7573, 0.3536], ["Ge", 0.1264, 0.1236, 0.3063], ["Ge", 0.3736, 0.3764, 0.3063], ["Ge", 0.1264, 0.6236, 0.3063], ["Ge", 0.3736, 0.8764, 0.3063], ["Ge", 0.6264, 0.1236, 0.3063], ["Ge", 0.8736, 0.3764, 0.3063], ["Ge", 0.6264, 0.6236, 0.3063], ["Ge", 0.8736, 0.8764, 0.3063], ["Ge", 0.0014, 0.9986, 0.2615], ["Ge", 0.2486, 0.2514, 0.2615], ["Ge", 0.0014, 0.4986, 0.2615], ["Ge", 0.2486, 0.7514, 0.2615], ["Ge", 0.5014, 0.9986, 0.2615], ["Ge", 0.7486, 0.2514, 0.2615], ["Ge", 0.5014, 0.4986, 0.2615], ["Ge", 0.7486, 0.7514, 0.2615], ["Ge", 0.3736, 0.1236, 0.2178], ["Ge", 0.3736, 0.6236, 0.2178], ["Ge", 0.8736, 0.1236, 0.2178], ["Ge", 0.8736, 0.6236, 0.2178], ["Si", 0.1264, 0.3764, 0.2178], ["Si", 0.1264, 0.8764, 0.2178], ["Si", 0.6264, 0.3764, 0.2178], ["Si", 0.6264, 0.8764, 0.2178], ["Si", 0.2486, 0.9986, 0.175], ["Si", 0.2486, 0.4986, 0.175], ["Si", 0.7486, 0.9986, 0.175], ["Si", 0.7486, 0.4986, 0.175], ["Ge", 0.0014, 0.2514, 0.175], ["Ge", 0.0014, 0.7514, 0.175], ["Ge", 0.5014, 0.2514, 0.175], ["Ge", 0.5014, 0.7514, 0.175], ["Ge", 0.1264, 0.1236, 0.1313], ["Ge", 0.3736, 0.3764, 0.1313], ["Ge", 0.1264, 0.6236, 0.1313], ["Ge", 0.3736, 0.8764, 0.1313], ["Ge", 0.6264, 0.1236, 0.1313], ["Ge", 0.8736, 0.3764, 0.1313], ["Ge", 0.6264, 0.6236, 0.1313], ["Ge", 0.8736, 0.8764, 0.1313], ["Ge", 0.9979, 0.0025, 0.0857], ["Ge", 0.2491, 0.2504, 0.0835], ["Ge", 0.0018, 0.4965, 0.0855], ["Ge", 0.2529, 0.751, 0.0871], ["Ge", 0.4974, 0.9999, 0.0862], ["Ge", 0.7469, 0.2554, 0.086], ["Ge", 0.4983, 0.5009, 0.0861], ["Ge", 0.7504, 0.7509, 0.0854], ["Ge", 0.3712, 0.1177, 0.039], ["Ge", 0.3859, 0.636, 0.0413], ["Ge", 0.8715, 0.1305, 0.0421], ["Ge", 0.8655, 0.6122, 0.0422], ["Si", 0.133, 0.3851, 0.0393], ["Si", 0.1248, 0.8733, 0.0461], ["Si", 0.6205, 0.3789, 0.0429], ["Si", 0.6286, 0.8831, 0.0439], ["Si", 0.2652, 0.959, 0.0011], ["Si", 0.2396, 0.54, 0.9996], ["Si", 0.7282, 0.0227, 0.0012], ["Si", 0.7166, 0.5194, 0.997], ["Ge", 0.0024, 0.2537, 0.9977], ["Ge", 0.0144, 0.7287, 0.0055], ["Ge", 0.5075, 0.2436, 0.9964], ["Ge", 0.5314, 0.752, 0.9934], ["O", 0.0585, 0.1911, 0.6978], ["O", 0.4708, 0.2239, 0.7633], ["O", 0.5809, 0.7627, 0.8526], ["Al", 0.5664, 0.4668, 0.796], ["O", 0.9754, 0.4677, 0.4874], ["Al", 0.9097, 0.839, 0.5059], ["O", 0.1887, 0.3812, 0.7674], ["O", 0.2313, 0.2673, 0.4906], ["O", 0.3639, 0.8574, 0.987], ["Al", 0.8969, 0.8931, 0.9335], ["Al", 0.8137, 0.5512, 0.6714], ["O", 0.9128, 0.3999, 0.7943], ["O", 0.6936, 0.2288, 0.9136], ["Al", 0.0713, 0.7698, 0.565], ["O", 0.2771, 0.8406, 0.4765], ["Al", 0.3013, 0.8019, 0.7613], ["O", 0.6715, 0.1733, 0.8198], ["O", 0.4362, 0.2546, 0.5356], ["O", 0.076, 0.8845, 0.5207], ["O", 0.7725, 0.4551, 0.5266], ["O", 0.2409, 0.1452, 0.7469], ["O", 0.7619, 0.4502, 0.9572], ["O", 0.1409, 0.3411, 0.62], ["O", 0.7744, 0.9485, 0.9617], ["O", 0.5703, 0.9584, 0.6652], ["O", 0.9702, 0.7776, 0.75], ["O", 0.7286, 0.6662, 0.702], ["O", 0.1093, 0.145, 0.9826], ["Si", 0.8912, 0.3742, 0.5134], ["Al", 0.5826, 0.114, 0.9246], ["Al", 0.9191, 0.7558, 0.85], ["O", 0.2373, 0.7722, 0.5551], ["O", 0.9155, 0.8885, 0.4508], ["Si", 0.2621, 0.3698, 0.6453], ["O", 0.8035, 0.5445, 0.6155], ["Al", 0.5422, 0.9458, 0.7618], ["Al", 0.449, 0.8607, 0.679], ["O", 0.8017, 0.3729, 0.8721], ["O", 0.341, 0.3908, 0.8949], ["O", 0.633, 0.0637, 0.7402], ["O", 0.3092, 0.2429, 0.8285], ["O", 0.8378, 0.0518, 0.6825], ["Al", 0.8672, 0.0974, 0.6304], ["O", 0.9573, 0.3186, 0.5534], ["O", 0.6558, 0.3336, 0.6006], ["Al", 0.0569, 0.7422, 0.6501], ["O", 0.1715, 0.5659, 0.897], ["O", 0.2841, 0.651, 0.7411], ["O", 0.6329, 0.9946, 0.8878], ["O", 0.0796, 0.1869, 0.8074], ["O", 0.8235, 0.8193, 0.6043], ["O", 0.1692, 0.5857, 0.8144], ["Al", 0.2086, 0.8661, 0.8494], ["O", 0.2022, 0.0126, 0.8281], ["Si", 0.3978, 0.506, 0.5789], ["Al", 0.814, 0.3857, 0.7496], ["O", 0.3176, 0.5231, 0.958], ["Al", 0.6682, 0.2846, 0.8609], ["Al", 0.5918, 0.6898, 0.7264], ["O", 0.6441, 0.1487, 0.4557], ["O", 0.709, 0.5461, 0.8211], ["O", 0.9997, 0.0191, 0.7511], ["O", 0.4817, 0.1124, 0.5894], ["Al", 0.6756, 0.0604, 0.6878], ["O", 0.8445, 0.2747, 0.48], ["O", 0.756, 0.0433, 0.6008], ["O", 0.3984, 0.444, 0.7842], ["O", 0.8107, 0.9307, 0.531], ["Al", 0.8096, 0.3324, 0.9265], ["O", 0.1274, 0.6248, 0.9907], ["Al", 0.5042, 0.2793, 0.5858], ["Al", 0.668, 0.7017, 0.8076], ["O", 0.4687, 0.7027, 0.6888], ["Si", 0.114, 0.0757, 0.9377], ["Si", 0.7493, 0.9148, 0.5762], ["O", 0.0188, 0.105, 0.6154], ["O", 0.3726, 0.6246, 0.6044], ["O", 0.5509, 0.3806, 0.8436], ["Al", 0.2624, 0.523, 0.7772], ["O", 0.5598, 0.6127, 0.7726], ["O", 0.9666, 0.7772, 0.9579], ["Si", 0.7262, 0.3034, 0.6449], ["O", 0.9431, 0.7159, 0.5377], ["O", 0.1125, 0.866, 0.6093], ["O", 0.0238, 0.6648, 0.6035], ["Al", 0.0613, 0.3422, 0.7998], ["O", 0.2234, 0.7266, 0.6582], ["Si", 0.2011, 0.1627, 0.6979], ["Al", 0.1066, 0.9911, 0.6404], ["O", 0.8173, 0.8183, 0.8918], ["O", 0.8279, 0.233, 0.7392], ["O", 0.7358, 0.4123, 0.6764], ["Al", 0.9275, 0.1334, 0.7198], ["Al", 0.1412, 0.0583, 0.7792], ["O", 0.4097, 0.8913, 0.7321], ["Al", 0.3481, 0.3587, 0.5064], ["Al", 0.4202, 0.7497, 0.8582], ["Al", 0.3985, 0.9102, 0.9348], ["O", 0.6061, 0.8923, 0.5754], ["O", 0.0631, 0.8155, 0.8534], ["O", 0.6039, 0.5799, 0.4712], ["O", 0.082, 0.3956, 0.8503], ["Al", 0.6917, 0.4934, 0.5773], ["O", 0.6378, 0.6326, 0.9832], ["O", 0.5345, 0.478, 0.5672], ["O", 0.4518, 0.0499, 0.9419], ["O", 0.1668, 0.1545, 0.9009], ["O", 0.9399, 0.2867, 0.9495], ["O", 0.2757, 0.4896, 0.6717], ["O", 0.124, 0.6412, 0.4571], ["Al", 0.3341, 0.2867, 0.7745], ["O", 0.4975, 0.9786, 0.8107], ["O", 0.4181, 0.3975, 0.4603], ["O", 0.5394, 0.8108, 0.9379], ["O", 0.9948, 0.0086, 0.9244], ["O", 0.8641, 0.2592, 0.6311], ["O", 0.8153, 0.7506, 0.81], ["O", 0.1739, 0.8957, 0.7545], ["Al", 0.7195, 0.6072, 0.505], ["O", 0.2862, 0.0037, 0.5396], ["Al", 0.5709, 0.0684, 0.8437], ["Al", 0.0112, 0.2717, 0.6021], ["O", 0.4836, 0.0202, 0.495], ["Al", 0.4151, 0.0934, 0.5361], ["O", 0.7126, 0.6447, 0.557], ["O", 0.2238, 0.0471, 0.6689], ["O", 0.3151, 0.477, 0.5397], ["Al", 0.6238, 0.2122, 0.7667], ["O", 0.3815, 0.3759, 0.6114], ["O", 0.3957, 0.8755, 0.6265], ["Si", 0.0986, 0.5375, 0.8549], ["O", 0.9425, 0.6634, 0.677], ["O", 0.9567, 0.5915, 0.8554], ["O", 0.6506, 0.1958, 0.6638], ["O", 0.5068, 0.1805, 0.8767], ["O", 0.6353, 0.1254, 0.9833], ["O", 0.3962, 0.616, 0.8831], ["O", 0.2864, 0.2658, 0.6791], ["Al", 0.6555, 0.84, 0.8957], ["Al", 0.3187, 0.6291, 0.6864], ["O", 0.0425, 0.8894, 0.6818], ["O", 0.3331, 0.8574, 0.8877], ["O", 0.3193, 0.7861, 0.8153], ["Al", 0.4199, 0.3055, 0.8613], ["Al", 0.5227, 0.9708, 0.6104], ["Si", 0.3093, 0.5243, 0.9067], ["Al", 0.859, 0.6758, 0.5855], ["Si", 0.0411, 0.887, 0.7328], ["Al", 0.1869, 0.1628, 0.8489], ["O", 0.2182, 0.9777, 0.9524], ["O", 0.6624, 0.3701, 0.7656], ["O", 0.1035, 0.0966, 0.4531], ["O", 0.8714, 0.5159, 0.727], ["Al", 0.2956, 0.7626, 0.6078], ["O", 0.6256, 0.8143, 0.7585], ["Si", 0.2236, 0.8869, 0.521], ["Al", 0.8457, 0.4837, 0.8364], ["Al", 0.8776, 0.6739, 0.728], ["O", 0.7928, 0.7277, 0.48]]}, "structure_after_r2scan": {"lattice_angstrom": [[11.229, 0.0, 0.0], [0.0, 11.229, 0.0], [0.0, 0.0, 32.08]], "sites_fractional": [["Ge", 0.0073, 0.998, 0.4234], ["Ge", 0.2037, 0.2115, 0.4406], ["Ge", 0.0219, 0.5182, 0.4398], ["Ge", 0.2237, 0.7362, 0.4352], ["Ge", 0.526, 0.0384, 0.444], ["Ge", 0.7473, 0.2397, 0.4353], ["Ge", 0.5105, 0.4944, 0.4377], ["Ge", 0.7902, 0.7827, 0.4289], ["Ge", 0.3698, 0.1241, 0.3983], ["Ge", 0.3765, 0.6217, 0.3973], ["Ge", 0.87, 0.1251, 0.3886], ["Ge", 0.882, 0.6209, 0.3913], ["Si", 0.1259, 0.3723, 0.3966], ["Si", 0.1331, 0.8699, 0.3864], ["Si", 0.6339, 0.3791, 0.3928], ["Si", 0.6265, 0.8898, 0.3978], ["Si", 0.2566, 0.0016, 0.3496], ["Si", 0.2505, 0.4976, 0.3524], ["Si", 0.7452, 0.9982, 0.349], ["Si", 0.7511, 0.5001, 0.3494], ["Ge", 0.002, 0.2561, 0.3498], ["Ge", 0.0023, 0.749, 0.3471], ["Ge", 0.4999, 0.2513, 0.3523], ["Ge", 0.5022, 0.7544, 0.3535], ["Ge", 0.1264, 0.1236, 0.3063], ["Ge", 0.3736, 0.3764, 0.3063], ["Ge", 0.1264, 0.6236, 0.3063], ["Ge", 0.3736, 0.8764, 0.3063], ["Ge", 0.6264, 0.1236, 0.3063], ["Ge", 0.8736, 0.3764, 0.3063], ["Ge", 0.6264, 0.6236, 0.3063], ["Ge", 0.8736, 0.8764, 0.3063], ["Ge", 0.0014, 0.9986, 0.2615], ["Ge", 0.2486, 0.2514, 0.2615], ["Ge", 0.0014, 0.4986, 0.2615], ["Ge", 0.2486, 0.7514, 0.2615], ["Ge", 0.5014, 0.9986, 0.2615], ["Ge", 0.7486, 0.2514, 0.2615], ["Ge", 0.5014, 0.4986, 0.2615], ["Ge", 0.7486, 0.7514, 0.2615], ["Ge", 0.3736, 0.1236, 0.2178], ["Ge", 0.3736, 0.6236, 0.2178], ["Ge", 0.8736, 0.1236, 0.2178], ["Ge", 0.8736, 0.6236, 0.2178], ["Si", 0.1264, 0.3764, 0.2178], ["Si", 0.1264, 0.8764, 0.2178], ["Si", 0.6264, 0.3764, 0.2178], ["Si", 0.6264, 0.8764, 0.2178], ["Si", 0.2486, 0.9986, 0.175], ["Si", 0.2486, 0.4986, 0.175], ["Si", 0.7486, 0.9986, 0.175], ["Si", 0.7486, 0.4986, 0.175], ["Ge", 0.0014, 0.2514, 0.175], ["Ge", 0.0014, 0.7514, 0.175], ["Ge", 0.5014, 0.2514, 0.175], ["Ge", 0.5014, 0.7514, 0.175], ["Ge", 0.1264, 0.1236, 0.1313], ["Ge", 0.3736, 0.3764, 0.1313], ["Ge", 0.1264, 0.6236, 0.1313], ["Ge", 0.3736, 0.8764, 0.1313], ["Ge", 0.6264, 0.1236, 0.1313], ["Ge", 0.8736, 0.3764, 0.1313], ["Ge", 0.6264, 0.6236, 0.1313], ["Ge", 0.8736, 0.8764, 0.1313], ["Ge", 0.9978, 0.0026, 0.0867], ["Ge", 0.2447, 0.2528, 0.0839], ["Ge", 0.0016, 0.4952, 0.0856], ["Ge", 0.2542, 0.7495, 0.087], ["Ge", 0.4984, 0.9988, 0.0861], ["Ge", 0.7499, 0.2508, 0.0868], ["Ge", 0.4969, 0.5013, 0.0868], ["Ge", 0.75, 0.7494, 0.0859], ["Ge", 0.3525, 0.1064, 0.0395], ["Ge", 0.3827, 0.6309, 0.0403], ["Ge", 0.8713, 0.1258, 0.0417], ["Ge", 0.8639, 0.6099, 0.0423], ["Si", 0.1283, 0.3836, 0.0379], ["Si", 0.1187, 0.8689, 0.047], ["Si", 0.6258, 0.382, 0.0447], ["Si", 0.6266, 0.8783, 0.0433], ["Si", 0.2547, 0.9465, 0.0001], ["Si", 0.2332, 0.5381, 0.9996], ["Si", 0.7269, 0.0175, 0.0022], ["Si", 0.7185, 0.5161, 0.9965], ["Ge", 0.9976, 0.2501, 0.9974], ["Ge", 0.0102, 0.7272, 0.0057], ["Ge", 0.5213, 0.2163, 0.015], ["Ge", 0.5287, 0.745, 0.9944], ["O", 0.0443, 0.1824, 0.6983], ["O", 0.4569, 0.2113, 0.7631], ["O", 0.5693, 0.7508, 0.8526], ["Al", 0.5524, 0.4537, 0.7967], ["O", 0.963, 0.4646, 0.4875], ["Al", 0.9038, 0.8317, 0.5063], ["O", 0.1761, 0.3674, 0.7677], ["O", 0.2319, 0.2587, 0.4909], ["O", 0.3537, 0.8468, 0.9868], ["Al", 0.8871, 0.8895, 0.9327], ["Al", 0.7998, 0.5375, 0.6714], ["O", 0.8996, 0.386, 0.7951], ["O", 0.6778, 0.2201, 0.9145], ["Al", 0.0648, 0.758, 0.5645], ["O", 0.2691, 0.833, 0.4763], ["Al", 0.287, 0.7872, 0.761], ["O", 0.6568, 0.1612, 0.8202], ["O", 0.4284, 0.2447, 0.5384], ["O", 0.0685, 0.8762, 0.5215], ["O", 0.7613, 0.4491, 0.5271], ["O", 0.2268, 0.132, 0.7471], ["O", 0.7551, 0.4435, 0.9562], ["O", 0.1274, 0.3275, 0.6204], ["O", 0.7656, 0.9538, 0.9597], ["O", 0.5574, 0.9436, 0.6656], ["O", 0.953, 0.7666, 0.7494], ["O", 0.7153, 0.6535, 0.7019], ["O", 0.104, 0.1403, 0.9821], ["Si", 0.8802, 0.369, 0.5133], ["Al", 0.5719, 0.1013, 0.9234], ["Al", 0.9081, 0.743, 0.8509], ["O", 0.2295, 0.758, 0.5541], ["O", 0.9116, 0.8861, 0.4516], ["Si", 0.2487, 0.3563, 0.646], ["O", 0.7914, 0.5377, 0.6156], ["Al", 0.5292, 0.9323, 0.7616], ["Al", 0.4358, 0.8458, 0.6795], ["O", 0.7902, 0.3596, 0.8721], ["O", 0.3303, 0.3794, 0.8954], ["O", 0.6188, 0.0512, 0.74], ["O", 0.2969, 0.2296, 0.8284], ["O", 0.8232, 0.0415, 0.6823], ["Al", 0.853, 0.0849, 0.63], ["O", 0.9457, 0.3114, 0.5533], ["O", 0.6367, 0.3244, 0.5999], ["Al", 0.0444, 0.7247, 0.6525], ["O", 0.159, 0.5518, 0.8972], ["O", 0.2728, 0.6363, 0.7415], ["O", 0.6201, 0.9825, 0.8871], ["O", 0.0662, 0.1733, 0.8073], ["O", 0.816, 0.812, 0.6053], ["O", 0.1561, 0.572, 0.8144], ["Al", 0.1971, 0.8539, 0.8497], ["O", 0.1882, 0.9991, 0.8278], ["Si", 0.385, 0.5003, 0.5823], ["Al", 0.7998, 0.3718, 0.7508], ["O", 0.3092, 0.5161, 0.9576], ["Al", 0.6569, 0.2733, 0.8608], ["Al", 0.5787, 0.6765, 0.7268], ["O", 0.633, 0.1498, 0.4551], ["O", 0.6956, 0.5324, 0.8223], ["O", 0.9862, 0.0067, 0.7501], ["O", 0.4676, 0.0952, 0.5907], ["Al", 0.6608, 0.0486, 0.6874], ["O", 0.8351, 0.2694, 0.48], ["O", 0.741, 0.0323, 0.6007], ["O", 0.3855, 0.4309, 0.7852], ["O", 0.8011, 0.9197, 0.5318], ["Al", 0.7978, 0.322, 0.9264], ["O", 0.1254, 0.6277, 0.9896], ["Al", 0.489, 0.2579, 0.5895], ["Al", 0.6561, 0.6878, 0.8078], ["O", 0.4557, 0.688, 0.6894], ["Si", 0.1067, 0.07, 0.9374], ["Si", 0.7377, 0.9033, 0.5764], ["O", 0.005, 0.091, 0.6152], ["O", 0.3418, 0.6119, 0.6096], ["O", 0.5379, 0.3665, 0.8443], ["Al", 0.2497, 0.5094, 0.7771], ["O", 0.5485, 0.5991, 0.7731], ["O", 0.9539, 0.7755, 0.9591], ["Si", 0.7105, 0.2919, 0.6433], ["O", 0.9359, 0.7077, 0.5383], ["O", 0.1182, 0.8525, 0.6093], ["O", 0.0142, 0.6579, 0.6043], ["Al", 0.0485, 0.3287, 0.7998], ["O", 0.2061, 0.7157, 0.6623], ["Si", 0.1863, 0.1498, 0.6982], ["Al", 0.0937, 0.9767, 0.6399], ["O", 0.8067, 0.8093, 0.8924], ["O", 0.813, 0.22, 0.7397], ["O", 0.7217, 0.3995, 0.6752], ["Al", 0.9135, 0.1224, 0.7196], ["Al", 0.1272, 0.0441, 0.7788], ["O", 0.3963, 0.8773, 0.7324], ["Al", 0.3456, 0.3514, 0.5082], ["Al", 0.4088, 0.7393, 0.8576], ["Al", 0.3927, 0.8994, 0.935], ["O", 0.5953, 0.8765, 0.5762], ["O", 0.0518, 0.8025, 0.8546], ["O", 0.6034, 0.5788, 0.4697], ["O", 0.0699, 0.3816, 0.8504], ["Al", 0.6792, 0.4929, 0.5773], ["O", 0.6369, 0.6283, 0.984], ["O", 0.524, 0.497, 0.573], ["O", 0.4495, 0.0377, 0.9463], ["O", 0.1614, 0.1468, 0.9006], ["O", 0.9271, 0.274, 0.9496], ["O", 0.2584, 0.4728, 0.6742], ["O", 0.1148, 0.6378, 0.4573], ["Al", 0.3207, 0.2737, 0.7745], ["O", 0.4833, 0.9656, 0.8105], ["O", 0.4211, 0.3936, 0.4639], ["O", 0.5323, 0.8008, 0.9381], ["O", 0.9872, 0.0035, 0.9243], ["O", 0.8487, 0.2466, 0.6297], ["O", 0.803, 0.7364, 0.8115], ["O", 0.1589, 0.8809, 0.7536], ["Al", 0.7166, 0.6029, 0.5044], ["O", 0.2793, 0.9913, 0.5403], ["Al", 0.5556, 0.0563, 0.8431], ["Al", 0.9974, 0.2601, 0.6015], ["O", 0.4761, 0.0158, 0.4943], ["Al", 0.4058, 0.0834, 0.536], ["O", 0.7091, 0.6421, 0.5561], ["O", 0.2064, 0.0321, 0.6702], ["O", 0.3087, 0.467, 0.5421], ["Al", 0.6094, 0.1993, 0.7666], ["O", 0.3711, 0.3649, 0.6131], ["O", 0.3818, 0.8611, 0.6275], ["Si", 0.0865, 0.5234, 0.855], ["O", 0.9308, 0.6444, 0.6779], ["O", 0.9448, 0.578, 0.856], ["O", 0.6354, 0.1835, 0.6627], ["O", 0.4901, 0.1648, 0.8773], ["O", 0.6308, 0.1252, 0.9872], ["O", 0.3831, 0.606, 0.8825], ["O", 0.2745, 0.2488, 0.6784], ["Al", 0.6453, 0.8282, 0.8949], ["Al", 0.3056, 0.614, 0.6858], ["O", 0.0243, 0.8754, 0.6804], ["O", 0.3254, 0.8488, 0.8877], ["O", 0.3059, 0.7743, 0.8153], ["Al", 0.4061, 0.2923, 0.8614], ["Al", 0.5086, 0.953, 0.6107], ["Si", 0.298, 0.5137, 0.9065], ["Al", 0.8504, 0.6686, 0.5857], ["Si", 0.0261, 0.8742, 0.7317], ["Al", 0.1743, 0.1494, 0.8482], ["O", 0.2101, 0.9707, 0.952], ["O", 0.6481, 0.3569, 0.7663], ["O", 0.099, 0.0941, 0.4535], ["O", 0.8543, 0.5017, 0.7281], ["Al", 0.2711, 0.7569, 0.6098], ["O", 0.613, 0.801, 0.7591], ["Si", 0.2164, 0.8752, 0.5211], ["Al", 0.8333, 0.4718, 0.8367], ["Al", 0.8635, 0.6592, 0.7281], ["O", 0.7923, 0.7224, 0.4797]]}, "definitions": "The barrier for holes is the channel's valence edge less the insulator's, and that for electrons is the insulator's conduction edge less the channel's. By our own rule, the glass's valence edge passes over one filled level for every 20 anions, which in oxides usually puts it 0.2 to 0.7 eV under the highest, and with nitrogen can put it further. Its conduction edge passes over up to as many empty levels that are spread over fewer than ten atoms.", "run_times": ["r²SCAN and HSE06 on the channel's crystal in our DFT code (8 atoms): 227 s on 16 vCPUs (AMD EPYC).", "melt, quench and vibrations of the glass with PET-MAD, 6 runs (117 atoms): 1,820 to 1,961 s each on 4 vCPUs (AMD EPYC).", "r²SCAN relaxation of the glass in our DFT code, 6 runs (117 atoms): 81 to 266 s each on 16 vCPUs (AMD EPYC).", "levels of the glass in our DFT code, once with HSE06 and twice with dielectric-dependent PBE0, 6 runs (117 atoms): 115 to 319 s each on 16 vCPUs (AMD EPYC).", "melt and quench of the insulator on the channel with PET-MAD, 10 runs (247 atoms): 513 to 1,923 s each on 16 vCPUs (AMD EPYC, Intel Xeon).", "r²SCAN relaxation of the stack in our DFT code, 10 runs (247 atoms): 156 to 688 s each on 16 vCPUs (AMD EPYC, Intel Xeon)."]}